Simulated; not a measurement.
{"formula": "Ba6Pt2IBr3", "space_group": "C2/m", "property": "relaxed structure and formation energy", "method": {"name": "r²SCAN+rVV10", "program": "our DFT code"}, "notes": ["A learned potential took the relaxation's first steps, and DFT finished it. No distortion of lower symmetry was looked for, except any that an order of spins or orbitals brings, so the crystal may be unstable against one.", "The values with spin–orbit coupling rest on a further run, with no atom moved. All the others leave it out. In our tests on six compounds, our DFT code and VASP differed by 0.01 eV per atom on average in the coupling's effect on the formation energy.", "The hull is built from a list of measured and predicted phases of these elements, in the same method. Most of those were relaxed by a learned potential and then loosely by DFT, which in a few left the potential's cell as it was.", "In our tests the cohesive energies of 22 transition metals missed by 0.4 eV per atom on average, and a compound carries its elements' errors in proportion.", "The states at the Fermi level are averaged over about 0.1 eV.", "A label such as Ba1 counts that element's sites, in the structure's order.", "The formation energy is relative to bcc Ba, fcc Pt, solid I₂ and solid Br₂.", "Our list of phases has no other structure of this formula, so none was compared."], "values": {"formation_energy_eV_per_atom": -1.546, "energy_above_hull_meV_per_atom": 23, "cohesive_energy_eV_per_atom": 4.17, "band_gap_eV": 0.0, "states_at_fermi_level_per_eV_per_atom": 0.41, "unenhanced_sommerfeld_coefficient_mJ_per_K2_per_mol_of_atoms": 0.95, "density_g_per_cm3": 5.86, "volume_Å3_per_atom": 37.32, "magnetic_order": "none", "formation_energy_with_spin_orbit_eV_per_atom": -1.524, "band_gap_with_spin_orbit_eV": 0.0, "states_at_fermi_level_with_spin_orbit_per_eV_per_atom": 0.4, "dimensions_of_bonding": 3, "is_polar": false, "nearest_neighbours_Å": {"Ba–Pt": 2.98, "Ba–Br": 3.3, "Ba–I": 3.46}, "neighbours": {"Ba1": "3 Pt (1 at 3.07 and 2 at 3.19 Å) and 3 Br (1 at 3.53 and 2 at 3.67 Å)", "Ba2": "2 Pt at 3.12 Å, 3 Br (1 at 3.43 and 2 at 3.55 Å) and 1 I at 3.59 Å", "Ba3": "1 Pt at 2.98 Å, 3 Br (2 at 3.30 and 1 at 3.41 Å) and 2 I at 3.46 Å", "Pt": "6 Ba at 2.98 to 3.19 Å [octahedron, angles 85 to 95°]", "I": "6 Ba (4 at 3.46 and 2 at 3.59 Å) [IBa₆ octahedron, angles 80 to 100°]", "Br1": "6 Ba (4 at 3.30 and 2 at 3.53 Å) [BrBa₆ octahedron, angles 80 to 100°]", "Br2": "6 Ba at 3.41 to 3.67 Å [BrBa₆ octahedron, angles 75 to 102°]"}, "lowest_mixture_of_other_formulas": [{"formula": "Ba2PtBr", "space_group": "R-3m", "share_of_atoms": 0.444, "formation_energy_eV_per_atom": -1.45, "structure_is_from": "Alexandria"}, {"formula": "BaIBr", "space_group": "Pnma", "share_of_atoms": 0.25, "formation_energy_eV_per_atom": -2.372, "structure_is_from": "the Materials Project"}, {"formula": "Ba3Pt", "space_group": "R-3", "share_of_atoms": 0.222, "formation_energy_eV_per_atom": -0.534, "structure_is_from": "our own calculations"}, {"formula": "BaBr2", "space_group": "Pnma", "share_of_atoms": 0.083, "formation_energy_eV_per_atom": -2.556, "structure_is_from": "the Materials Project"}], "energy_above_that_mixture_meV_per_atom": 23}, "structure": {"cell": {"a": 20.608, "b": 4.561, "c": 9.847, "beta": 104.59}, "sites": [["Ba", "4i", 0.1763, 0, 0.5644], ["Ba", "4i", 0.1795, 0, 0.1239], ["Ba", "4i", 0.4794, 0, 0.7282], ["Pt", "4i", 0.33, 0, 0.6652], ["I", "2a", 0, 0, 0], ["Br", "2c", 0, 0, 0.5], ["Br", "4i", 0.3497, 0, 0.1619]], "relaxed_in": "r²SCAN+rVV10", "before_relaxation": {"source": "a calculated one from the Alexandria database", "space_group": "C2/m", "cell": {"a": 21.122, "b": 4.635, "c": 10.174, "beta": 105.33}, "sites": [["Ba", "4i", 0.1763, 0, 0.5576], ["Ba", "4i", 0.1791, 0, 0.1305], ["Ba", "4i", 0.4806, 0, 0.7299], ["Pt", "4i", 0.3307, 0, 0.6646], ["I", "2a", 0, 0, 0], ["Br", "2c", 0, 0, 0.5], ["Br", "4i", 0.3465, 0, 0.1533]]}}, "notes_on_the_results": {"notes": ["Through its 3 Br, Ba1 shares edges with 3 Ba, and corners with 9 Ba (Ba–Br–Ba 75 to 180°). Through its 1 I and 3 Br, Ba2 shares edges with 5 Ba, and corners with 10 Ba (Ba–Br/I–Ba 75 to 180°). Through its 2 I and 3 Br, Ba3 shares edges with 8 Ba, and corners with 9 Ba (Ba–Br/I–Ba 80 to 180°). That count leaves out Pt.", "No lower state came from starting with parallel or opposed spins."], "on_the_method": {"known_error": "On compounds with a large volume per atom in our tests, it missed measured formation enthalpies by 0.06 eV per atom and volumes by 1.7% on average. Its competing phases and elements may have used any of our builds. Put on one zero, their energies agreed within 0.13 meV per atom in nine of ten, but about one magnetic run in fifty ended in another state."}}, "run_times": {"relaxation_and_ground_state": ["The learned potential PET-MAD, first guess at the structure, which DFT may not use (12 atoms): 11 s on 4 vCPUs (Intel Xeon).", "Our DFT code, r²SCAN+rVV10 single point (12 atoms, 25 k-points, spin-polarised): 64 s on 4 vCPUs (Intel Xeon).", "Our DFT code, r²SCAN+rVV10 single point, 16 runs (light settings): from 9 s (12 atoms, 108 k-points) to 56 s (12 atoms, 96 k-points, spin-polarised) on 16 vCPUs (Intel Xeon), summing to 6.5 min.", "Our DFT code, r²SCAN+rVV10 relaxation, 2 runs (12 atoms): 23 s (96 k-points, 6 steps) and 27 s (225 k-points, 2 steps) on 16 vCPUs (Intel Xeon).", "Our DFT code, r²SCAN+rVV10 single point with band energies (12 atoms, 108 k-points, bands at 178 k-points): 29 s on 16 vCPUs (Intel Xeon).", "Our DFT code, r²SCAN+rVV10 single point with density of states (12 atoms, 60 k-points, 480-point k-mesh for the density of states): 33 s on 16 vCPUs (Intel Xeon).", "Our DFT code, r²SCAN+rVV10+SOC single point with density of states (12 atoms, 60 k-points, 480-point k-mesh for the density of states): 1.7 min on 16 vCPUs (Intel Xeon).", "Together these used 2.8 vCPU-hours."]}}